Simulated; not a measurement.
{"formula": "ScAl7N8", "space_group": "Cm", "property": "doping limits", "method": {"name": "r²SCAN supercells of the charged native defects, at one k-point, corrected for their size, and set against HSE06's band edges, with the energies of some that come near setting a limit from a larger supercell of 128 atoms", "program": "VASP 6.6.1, with our DFT code for the band edges and the permittivity, and pydefect 0.10.1 for the correction", "known_error": "Where two crystals' limits differed by 0.75 eV or more, the one with the lower value had reached the higher measured carrier density in 26 of 26 p-type pairs, mostly against three oxides, and 36 of 47 n-type ones, and in wide gaps the limits can be too hopeful by 0.7 eV or more."}, "notes": ["The limits are from vacancies of Sc, Al and N; interstitial Sc, Al and N; the antisites N on Sc, N on Al, Sc on N and Al on N. Of the sites of Al and N, only three each were calculated. Net charges are in brackets, with any spin. With its electrons paired, each is taken at its usual charges, or, if it has none, at growing charges of both signs, up to one that is too great for it, and beyond 4 only as far as its ions' full charges lead. Unpaired electrons are tried where one of those states has a level for them. A listed state needn't be the defect's stable one anywhere in the gap, and at a high charge may include carriers that the host traps beside it. The supercell has 64 atoms, and its images lie 9.8 Å apart. There, at one mean-value k-point, away from Γ, VASP relaxed 265 defect structures with PBEsol, and then, with r²SCAN, each defect's best at each charge that it held. A relaxation stops, often at its first step in the second functional, once it is predicted to gain under 4 meV more in the first or 8 meV in the second, and that gain is counted. One that runs out of steps may have up to 50 meV left. The size correction (after Kumagai and Oba) uses a static permittivity of 8.4 to 10.0 by axis.", "A limit is the Fermi level at which the first of these native defects costs nothing, and says nothing of whether a dopant dissolves or is shallow.", "The remaining notes are on the crystal's structure and ground state.", "The gap in r²SCAN is typically 20 to 30% too narrow, by our tests."], "caution": "Some of these results are doubtful; see the notes after them.", "structure": {"cell": {"a": 10.037, "b": 6.321, "c": 7.426, "beta": 132.42}, "sites": [["Sc", "2a", 0, 0, 0], ["Al", "2a", 0.0914, 0, 0.6677], ["Al", "2a", 0.5068, 0, 0.0055], ["Al", "2a", 0.5827, 0, 0.6645], ["Al", "4b", 0.2544, 0.253, 0.5017], ["Al", "4b", 0.3413, 0.2476, 0.1728], ["N", "2a", 0.2063, 0, 1.0004], ["N", "2a", 0.2828, 0, 0.6683], ["N", "2a", 0.7004, 0, 0.0034], ["N", "2a", 0.762, 0, 0.6476], ["N", "4b", 0.0329, 0.2643, 0.1804], ["N", "4b", 0.4455, 0.2523, 0.5033]], "relaxed_in": "r²SCAN", "starting_structure": "an ordered model of a disordered alloy, made by putting other elements into a structure from the Materials Project or the Crystallography Open Database and relaxing it with the learned potential PET-OMat"}, "values": {"host_band_gap_eV": 5.35, "p_type_limit_above_valence_band_eV": 0.69, "n_type_limit_below_conduction_band_eV": -0.08, "growth_for_these_limits": "the best for each doping", "are_only_lower_bounds": true}, "ground_state": {"method": "r²SCAN", "program": "our DFT code", "energy_above_hull_meV_per_atom": 84, "magnetic_order": "none"}, "notes_on_the_results": {"notes": ["Aligned by the mean electrostatic potential, HSE06's valence-band top lies 0.64 eV below r²SCAN's, and its conduction-band bottom 0.03 eV above r²SCAN's, whose gap is 4.67 eV with the supercell's settings. The chemical potentials are bounded by the crystal's competing phases, calculated in our DFT code with r²SCAN at 0 K, and by N₂ at 1000 K and 1 bar, with free energies from CODATA and the NIST-JANAF tables. Any lower form of its own formula is ignored. These energies put the crystal 84 meV per atom above its competing phases of other formulas, so it is taken as level with them, which narrows the chemical potentials' range or fixes them. No growth is in equilibrium with so unstable a crystal. Its own atoms' chemical potentials are on average 0.08 eV higher than those that are used, and one element's may be many times that, which could shift a limit either way.", "With r²SCAN, VASP also relaxed the defects that come within 0.2 eV of setting a limit in a larger supercell, of 128 atoms whose images lie 11.9 Å apart, and corrected them likewise. That changed their energies by −0.04 eV for the N vacancy (3+), −0.07 eV for interstitial Al (3+), +0.16 eV for the Al vacancy (3−), −0.14 eV for the Sc vacancy (3−) and +0.26 eV for the N vacancy (3−). The results include those changes, while the structures and the other defects' energies are the first cell's. The first cell alone gave a p-type limit of 0.68 eV and an n-type limit of −0.05 eV. In our tests, doubling the cell once more moved such defects' pinning levels by 0.03 eV on average, either way, and by 0.16 at most.", "p-type limit: 0.69 eV, counted from the valence-band top into the gap. With the Fermi level there, the N vacancy (3+) costs nothing. This is with chemical potentials, counted from the elements at 0 K, of −3.33 eV for Sc, −2.23 eV for Al and −1.03 eV for N, in equilibrium with N₂ gas at 1000 K and 1 bar, solid AlN from the Materials Project and solid ScN from the Materials Project.", "In that growth, with the Fermi level at the valence-band top, the formation energies, in the order in which the donors would pin it, are −2.06 eV for the N vacancy (3+), −1.99 eV for interstitial Al (3+), −0.95 eV for the N vacancy (2+, spin 1/2), −1.24 eV for interstitial Sc (3+), −1.60 eV for Sc on N (5+, spin 1/2), −1.18 eV for Al on N (4+), −1.51 eV for Sc on N (6+), −0.80 eV for Al on N (5+, spin 1/2), 0.13 eV for Al on N (6+), 0.57 eV for Sc on N (4+), 1.00 eV for Al on N (3+, spin 1/2), 0.45 eV for the N vacancy (+), 1.34 eV for Sc on N (3+, spin 1/2), 1.74 eV for interstitial N (3+), 1.69 eV for interstitial N (2+, spin 1/2), 1.75 eV for interstitial Sc (2+, spin 1/2), 2.40 eV for interstitial Al (2+, spin 1/2), 3.82 eV for N on Al (3+, spin 1/2), 3.26 eV for N on Sc (2+), 3.76 eV for Al on N (2+), 4.48 eV for Sc on N (2+), 4.54 eV for N on Al (2+), 2.58 eV for interstitial N (+, spin 1), 4.92 eV for N on Sc (+, spin 1/2), 6.02 eV for N on Al (+, spin 1/2), 6.91 eV for Al on N (+, spin 1/2) and 8.18 eV for Sc on N (+, spin 1/2). Where a defect costs more at a greater charge, by these energies it never takes that charge with the Fermi level in the gap. Around the N vacancy (3+), its 4 nearest Al (at first 1.93 to 1.95 Å away) move by 0.4 to 0.8 Å outwards.", "n-type limit: −0.08 eV, counted from the conduction-band bottom into the gap, and so inside the band. Only with the Fermi level there would the Sc vacancy (3−) cost nothing. In a gap this wide, the error in that edge leaves it open whether n-type doping is hindered. This is with chemical potentials, counted from the elements at 0 K, of −1.30 eV for Sc, −0.21 eV for Al and −3.06 eV for N, in equilibrium with solid AlN from the Materials Project, solid ScN from the Materials Project and solid ScAl₃ from the Materials Project.", "In that growth, with the Fermi level at the conduction-band bottom, the formation energies, in the order in which the acceptors would pin it, are 0.24 eV for the Sc vacancy (3−), 0.31 eV for the Al vacancy (3−), 0.59 eV for the N vacancy (2−, spin 1/2), 1.09 eV for the N vacancy (3−), 0.97 eV for the N vacancy (−, spin 1), 6.34 eV for N on Al (6−), 3.25 eV for interstitial N (3−), 2.46 eV for the Sc vacancy (2−, spin 1/2), 2.60 eV for the Al vacancy (2−, spin 1/2), 8.30 eV for N on Sc (6−), 6.95 eV for N on Al (5−, spin 1/2), 5.81 eV for Al on N (4−, spin 1), 7.35 eV for Al on N (5−, spin 3/2), 6.04 eV for N on Al (4−), 4.73 eV for Al on N (3−, spin 1/2), 7.95 eV for N on Sc (5−, spin 1/2), 6.58 eV for N on Sc (4−), 9.61 eV for Sc on N (5−, spin 1/2), 4.02 eV for Al on N (2−), 8.27 eV for Sc on N (4−), 6.72 eV for N on Sc (3−, spin 1/2), 4.74 eV for interstitial N (2−, spin 1/2), 7.31 eV for N on Al (3−, spin 1/2), 8.39 eV for Sc on N (3−, spin 3/2), 7.61 eV for N on Al (2−), 7.86 eV for Sc on N (2−, spin 1), 8.14 eV for N on Sc (2−), 4.26 eV for interstitial N (−), 5.29 eV for Al on N (−, spin 1/2), 7.44 eV for Sc on N (−, spin 1/2), 8.69 eV for N on Al (−, spin 1/2) and 9.40 eV for N on Sc (−, spin 1/2). Where a defect costs more at a greater charge, by these energies it never takes that charge with the Fermi level in the gap. Around the Sc vacancy (3−), its 4 nearest N (at first 2.02 to 2.07 Å away) move about 0.05 Å outwards.", "HSE06 often falls short in a gap this wide. DD-RSH-CAM, a hybrid whose exact exchange follows the crystal's screening in r²SCAN, puts the band edges 6.1 eV apart, by our DFT code and without spin–orbit coupling. With its edges in place of HSE06's, the same defects would give a p-type limit of 1.22 eV and an n-type limit of 0.10 eV. In our tests on four oxides and nitrides, published n-type limits lay within about 0.2 eV of DD-RSH-CAM's, and three p-type ones between the two hybrids'.", "N on Sc (4+), N on Sc (3+) and N on Al (4+) are left out, since each doesn't hold that charge here, and takes electrons from the valence band or from distant atoms. Whether a defect holds a charge was tested only in PBEsol or r²SCAN, so a state that is left out might be held with the Fermi level between r²SCAN's band edge and HSE06's.", "A separate study of Al on Sc found a state at a charge of −1 that isn't counted here. In the same growth it would put the n-type limit at 1.20 eV, so the one that is given may be too hopeful."]}, "run_times": {"this_property": ["Our DFT code, r²SCAN single point (16 atoms, 63 k-points): 8 s on 4 vCPUs (AMD EPYC).", "Our DFT code, HSE06 single point with band energies (16 atoms, 32 k-points, bands at 3 k-points): 47 s on 16 vCPUs (AMD EPYC).", "Our DFT code, r²SCAN single point with band energies (16 atoms, 108 k-points, bands at 4 k-points): 12 s on 4 vCPUs (AMD EPYC).", "Our DFT code, r²SCAN DFPT Γ-point phonons, permittivity and Born charges with their ground state (16 atoms, 63 k-points, 63-point k-mesh for the density and further k-points of its own for the field's response): 95 s on 16 vCPUs (Intel Xeon).", "pydefect, finite-size charge corrections, 336 runs: 1 to 4 s each on 4 vCPUs, summing to 12 min.", "Our DFT code, r²SCAN DFPT permittivity and Born charges with their ground state (16 atoms, 63 k-points, 63-point k-mesh for the density and further k-points of its own for the field's response): 28 s on 4 vCPUs (Intel Xeon 6975P-C).", "Our DFT code, RPA@r²SCAN dielectric matrix at one q-point with its ground state (16 atoms, 4 k-points, 725 empty bands, 150 eV screening cutoff): 11 s on 16 vCPUs (AMD EPYC).", "Our DFT code, DD-RSH-CAM single point (16 atoms, 32 k-points): 19 s on 16 vCPUs (AMD EPYC).", "Our DFT code, DD-RSH-CAM's screened stand-in single point with band energies (16 atoms, 32 k-points, bands at 3 k-points): 42 s on 16 vCPUs (AMD EPYC).", "Its runs, timed or not, include those on the perfect crystal, and any on an element, but not those behind its hull of competing phases."]}}